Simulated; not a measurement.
{"material": "amorphous Hf₈₂La₁₈ oxide", "nominal_atomic_percent": {"Hf": 28.18, "La": 6.19, "O": 65.64}, "how_its_cells_were_made": "The learned potential PET-MAD-S 1.6 cooled 6 melts of about 99 atoms (starting temperature 4400 to 4500 K) at 96 to 98 K/ps, with its pressure corrected to DFT's, to 45% of their starting temperature, and then to 300 K in a few ps. VASP, in r²SCAN+rVV10 without spin, then relaxed each glass's atoms and volume at 0 K. Springs kept the hot anions from pairing. So fast a quench leaves more disorder than a real glass has, and the composition may really crystallise or unmix.", "cell": "Number 6 of 6. One cell's values scatter about the glass's.", "atoms_in_the_cell": {"Hf": 28, "La": 6, "O": 65}, "structure": {"method": "A learned potential's quench, last relaxed in r²SCAN+rVV10 by our DFT code.", "cubic_cell_side_angstrom": 10.754, "positions_angstrom": {"Hf": [[0.72, 0.95, 2.19], [1.97, 8.71, 7.43], [3.95, 5.25, 0.69], [2.0, 10.58, 4.88], [7.05, 0.2, 10.35], [10.66, 10.15, 9.69], [2.85, 5.3, 8.14], [5.62, 3.05, 9.46], [2.37, 3.29, 4.94], [1.09, 1.75, 7.57], [4.4, 1.06, 7.28], [5.26, 9.87, 4.94], [3.02, 8.45, 2.67], [7.97, 6.82, 6.86], [3.87, 0.28, 10.46], [3.09, 7.95, 10.32], [0.12, 6.64, 9.42], [7.17, 8.59, 2.74], [0.35, 4.68, 1.84], [9.71, 2.26, 5.43], [8.08, 0.33, 7.28], [5.33, 8.53, 7.96], [10.31, 8.29, 1.72], [1.97, 2.66, 10.44], [9.48, 8.93, 5.19], [7.24, 3.75, 1.71], [8.13, 0.74, 2.62], [8.58, 5.75, 3.83]], "La": [[7.4, 6.91, 10.28], [4.39, 1.79, 2.63], [6.32, 3.34, 5.3], [1.04, 6.24, 5.14], [4.81, 6.25, 4.46], [9.31, 3.04, 9.72]], "O": [[0.4, 1.42, 9.68], [5.51, 0.57, 0.92], [9.07, 0.06, 5.57], [1.51, 7.87, 1.26], [6.47, 9.16, 9.61], [6.85, 2.27, 3.09], [2.1, 1.63, 3.61], [5.34, 0.89, 9.18], [2.35, 0.96, 0.93], [2.21, 6.12, 9.98], [2.82, 1.26, 8.79], [4.37, 4.68, 9.32], [7.76, 1.98, 6.16], [1.24, 8.49, 9.37], [2.78, 1.83, 6.3], [7.74, 9.95, 1.26], [3.63, 9.35, 0.9], [6.94, 5.57, 5.74], [3.61, 6.46, 2.24], [4.83, 6.96, 10.64], [8.28, 7.23, 1.77], [10.46, 5.2, 10.69], [1.25, 9.8, 3.15], [1.14, 6.64, 7.57], [5.45, 8.12, 5.98], [6.45, 6.91, 8.2], [8.1, 1.85, 0.87], [9.61, 6.74, 5.59], [8.82, 10.5, 9.17], [6.85, 10.37, 3.79], [10.6, 10.33, 0.97], [1.59, 3.68, 8.67], [2.24, 4.23, 0.98], [3.72, 10.25, 3.67], [7.44, 1.88, 9.01], [9.29, 9.39, 3.19], [9.08, 4.45, 2.15], [8.36, 8.83, 6.93], [9.81, 8.08, 10.47], [10.5, 6.55, 2.95], [0.3, 2.7, 1.14], [5.2, 2.9, 7.51], [3.34, 9.93, 6.39], [7.21, 4.25, 10.39], [8.95, 4.02, 4.76], [2.82, 7.66, 4.53], [0.59, 0.93, 5.62], [3.57, 7.33, 8.01], [4.0, 2.47, 10.64], [5.27, 3.96, 1.37], [0.88, 10.39, 7.89], [7.78, 7.73, 4.43], [3.0, 4.98, 6.12], [0.61, 3.39, 6.09], [0.75, 8.86, 5.73], [9.77, 1.87, 7.55], [3.69, 9.49, 9.03], [9.83, 1.5, 3.35], [6.04, 10.39, 7.04], [9.09, 6.2, 8.46], [5.25, 8.29, 3.21], [4.18, 3.66, 4.09], [6.77, 5.18, 3.14], [1.28, 4.39, 3.62], [5.02, 1.13, 5.25]]}}, "density": {"method": "The volume that VASP's r²SCAN+rVV10 gave after the learned potential's quench.", "known_error": "It was 4% from the measured density (root mean square) in 45 oxide glasses and dense films.", "g_per_cm3": 9.17}, "thermal_conductivity": {"method": "Calculated by the harmonic theory of Allen and Feldman, in r²SCAN+rVV10 without spin, by our plane-wave PAW DFT code. That relaxed the cell's atoms again at its volume, to 0.003 eV/Å, and found its force constants by perturbation theory, at 500 eV and Γ. They were interpolated to 4×4×4 wavevectors, with the long-ranged forces of the Born charges. A mode's diffusivity sums its couplings to the others by the heat flux, and we gave that sum's delta function a Gaussian's standard deviation of 1.1 meV, which is four spacings of the lower half of the modes. The modes have Bose–Einstein statistics, and the structure is frozen at every temperature. Anharmonicity, the long free paths of sound waves, any electrons' heat and a film's interfaces are left out.", "known_error": "It usually reads low, and it failed its check on films. For about 55 bulk oxide glasses at room temperature, it gave a median 0.8 of the measured value, and 0.65 to 1.1 for eight in ten. About a quarter of those were measured as diffusivities, which we multiplied by our own heat capacities. For 19 oxide and nitride films the median was 0.8 too, but that range was 0.5 to 1.6, and it predicted the changes between one laboratory's films no better than assuming none. In–Zn and In–Ga–Zn oxides read 0.45 to 0.75, and no oxide of Hf or Zr could be checked. Other temperatures are nearly unchecked, and the cold values can be much lower still, as Si₃N₄'s was at 100 K.", "at_300_k_w_per_m_k": 0.875, "along_x_y_and_z_at_300_k_w_per_m_k": [0.832, 0.865, 0.926], "by_temperature_w_per_m_k": {"100 K": 0.437, "150 K": 0.601, "200 K": 0.724, "250 K": 0.812, "300 K": 0.875, "400 K": 0.952, "500 K": 0.995, "600 K": 1.02}}, "dielectric_response": {"method": "Perturbation theory in r²SCAN+rVV10 by our DFT code, on a shifted 2×2×2 mesh, with the ions' part from the harmonic modes at Γ. One soft mode can dominate that part in a cell.", "known_error": "These weren't themselves checked against measurements. In 356 oxide cells both constants were a median 2% above those of a method in VASP, whose static constant erred by about 25% against measured oxides. That one was 1.6 to 1.8 times too high for five of nine films with much La or Zr, and only 0.4 to 0.6 of the four highest measured constants, those of Nb₂O₅, SrTa₂O₆, LaLuO₃ and a bismuth borate.", "electronic_dielectric_constant": 4.51, "static_dielectric_constant": 24.3, "mean_born_charges_e": {"Hf": 4.97, "La": 4.37, "O": -2.54}}, "run_times": ["r²SCAN+rVV10 relaxation, perturbation theory with a field and Allen–Feldman sums in our DFT code (99 atoms): 812 s on 16 vCPUs (AMD EPYC)."]}